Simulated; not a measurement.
{"material": "amorphous SiO₂/largely crystalline HfO₂ with an oxide layer of 50% B and 50% Sc", "family": "dipole layers between amorphous silica and largely crystalline hafnia", "design": {"dopant": "B", "codopant": "Sc", "share": 50}, "added_cations_1e14_per_cm2": {"B": 3.63, "Sc": 3.63}, "method": "Learned potentials made this structure. NEP89 quenched the two films, and PET-MAD relaxed them, and then, with every mass set to 25 u, melted the middle of the stack at 5000 K, held it at 3200 K for 4.5 ps, cooled it to 1400 K in 9 ps and then to 100 K, and relaxed it. r²SCAN at 500 eV (PAW, Γ point, dipole correction) then relaxed it for up to 12 steps, towards 0.12 eV/Å. Atoms tagged 0 stayed where the potentials put them, and those tagged 2 moved as one body. The undoped stacks' and crystalline oxides' values were calculated beforehand in the DFT code, with the same PAW files. A threshold shift is the vacuum step of a blank, which is the same stack with a layer of HfO₂, less this stack's.", "check_against_measurements": "This method missed its check: for six elements, differences between mean shifts were 0.32 V off, where 0.25 was allowed and predicting no change gives 0.44. That supports a large change's direction, and not its size. The other quantities are unchecked. No measured shift was compared for B. Measured with Sc alone, in other stacks: −0.05 V for a whole film of its oxide, with fixed charge taken out (Adachi et al., ECS Transactions 11(4), 157, 2007).", "limits": "There is no silicon channel, gate metal or fixed charge, and the layer was put at the interface by hand. The potentials have no explicit long-range electrostatics. PET-MAD's energies favour large dipoles more than r²SCAN's do, so it probably exaggerates differences between layers. The slab's free faces can set its gap. The melt's height is fixed by an assumed volume for each oxide, which the added thickness mostly repeats.", "note": "This is one small glass. Its step scatters from glass to glass by 0.6 to 1.2 V, depending on the layer, so only the mean of many is a prediction. A state's shares are as the DFT code divides it among the atoms, and another division would give other shares.", "zero_of_the_shifts": "The blank only adds HfO₂ to HfO₂, which should shift nothing, yet its vacuum step lies 0.26 ± 0.05 V from that of the stack with no layer, for an unknown cause. So the zero of these shifts is unsure by about that much, and those from the blank were mostly more negative than the measured ones. This layer's mean shift is negative from the blank and positive from the stack with no layer, so the calculation doesn't show which way it moves a threshold.", "threshold_shift_of_all_cells_V": {"mean": -0.208, "standard_error": 0.075, "cells": 126, "mean_from_the_stack_with_no_layer": 0.061}, "r2SCAN": {"vacuum_step_hafnia_less_silica_eV": -1.341, "slab_gap_eV": 4.502, "highest_filled_state_shares": {"O": 0.95, "Si": 0.0, "Hf": 0.05, "B": 0.0, "Sc": 0.0}, "lowest_empty_state_shares": {"O": 0.38, "Si": 0.0, "Hf": 0.56, "B": 0.0, "Sc": 0.05}, "threshold_shift_V": -0.055, "largest_force_left_eV_per_angstrom": 0.065, "dopants": {"B": {"effective_coordination_number": 2.97, "oxygen_bond_angstrom": 1.372, "share_of_its_oxygens_on_Si": 0.09, "share_of_its_oxygens_on_Hf": 0.55}, "Sc": {"effective_coordination_number": 4.48, "oxygen_bond_angstrom": 2.041, "share_of_its_oxygens_on_Si": 0.25, "share_of_its_oxygens_on_Hf": 0.62}}, "Si_O_Si_bridges": 45, "oxygens_on_one_Si": 6, "O_O_bonds": 0}, "structure_from_the_learned_potentials": {"cell_angstrom": [10.5, 10.5, 29.0], "elements": "O O Si O Si O O O O O Si Si O O O O O O O Si O O Si O O O O O Si O O O O Si O Si O Si O O Si O O O Si O O O Si O Si Si Si Si Si O O O O O O O O O Si Si Si Si O Si O Si O O O Hf O O O O O O O Hf Hf O O O O O Hf Hf O O O O O O Hf Hf O O Hf O Hf O O Hf Hf O Hf Hf O O Hf O Hf O O Hf O O O O O O Hf O Hf O O Hf O O O Hf O Hf Hf O O Hf Hf O O B O O B O B O O O Sc O Sc O Sc Sc O O B O", "tags": "11101100100001111100010011001010101110101001101101000000001100000111111121221212111222211121221111211111122112211222122221212222112211121122211211111111111111111111", "positions_angstrom": [[1.934, 3.424, 12.225], [10.239, 4.698, 9.704], [2.356, 0.409, 9.638], [2.556, 7.418, 8.879], [1.599, 1.866, 12.084], [8.207, 1.582, 13.644], [2.048, 0.667, 8.052], [3.734, 3.728, 6.118], [1.596, 9.537, 10.024], [0.396, 8.59, 7.834], [4.088, 7.032, 8.528], [5.14, 9.681, 6.999], [4.251, 5.845, 7.441], [2.696, 1.014, 12.883], [5.144, 0.273, 12.601], [8.024, 4.011, 12.692], [0.134, 7.367, 10.038], [0.915, 5.718, 11.845], [7.866, 5.01, 7.729], [4.957, 4.532, 6.803], [5.914, 10.472, 8.201], [8.265, 10.485, 9.365], [1.022, 4.642, 8.692], [4.654, 8.32, 7.739], [6.335, 1.407, 10.545], [6.144, 9.323, 10.426], [7.579, 8.41, 8.03], [7.849, 2.363, 8.469], [7.689, 3.118, 13.999], [9.134, 9.117, 5.957], [0.184, 1.452, 12.732], [1.551, 3.405, 7.78], [7.192, 4.221, 10.125], [1.189, 8.236, 9.182], [8.726, 10.052, 12.326], [10.232, 5.984, 10.752], [4.391, 7.633, 12.386], [7.139, 3.821, 8.549], [3.671, 5.254, 11.831], [9.204, 5.132, 5.586], [2.196, 4.798, 11.42], [6.347, 9.361, 5.924], [3.873, 10.435, 6.326], [2.242, 4.786, 9.774], [5.331, 0.178, 10.948], [7.524, 7.031, 5.843], [6.222, 5.8, 11.954], [1.642, 1.573, 10.491], [2.306, 0.413, 6.468], [3.902, 0.307, 10.165], [7.704, 5.474, 6.181], [7.001, 9.549, 9.024], [0.225, 5.644, 5.974], [2.143, 3.384, 6.238], [7.676, 8.526, 6.404], [5.615, 3.677, 8.02], [6.231, 4.824, 5.774], [2.024, 1.841, 5.735], [4.872, 6.665, 9.876], [8.87, 1.916, 10.977], [0.423, 7.21, 5.518], [0.58, 5.734, 7.568], [1.295, 9.807, 5.802], [1.266, 4.502, 5.409], [0.193, 8.676, 6.243], [4.791, 6.392, 11.483], [7.531, 4.998, 11.504], [7.819, 1.469, 9.837], [8.74, 6.072, 11.326], [9.163, 1.091, 12.342], [3.949, 1.075, 15.23], [3.917, 0.397, 13.708], [9.172, 6.9, 21.756], [2.366, 6.175, 14.67], [7.423, 9.653, 23.53], [5.675, 8.364, 23.15], [3.946, 0.426, 20.039], [2.177, 4.38, 21.566], [0.968, 8.485, 18.804], [3.926, 1.97, 23.588], [7.481, 3.007, 19.54], [3.775, 3.839, 15.948], [5.724, 5.467, 17.831], [9.179, 3.121, 23.154], [0.424, 0.536, 22.056], [5.68, 4.372, 21.569], [0.428, 1.97, 23.583], [3.636, 9.393, 14.288], [8.992, 7.915, 18.636], [4.794, 0.145, 17.55], [9.173, 8.365, 23.148], [0.26, 6.752, 18.213], [3.92, 9.654, 23.524], [7.424, 7.212, 23.576], [3.911, 3.032, 19.219], [1.977, 3.088, 17.559], [3.934, 5.524, 19.904], [3.758, 8.483, 19.34], [7.424, 5.781, 22.05], [3.248, 9.8, 16.287], [7.587, 6.827, 16.113], [2.224, 5.672, 17.922], [5.494, 9.808, 19.299], [9.522, 0.337, 17.787], [2.281, 9.792, 19.534], [3.922, 7.214, 23.576], [3.924, 4.41, 23.522], [2.249, 4.239, 19.448], [0.477, 1.634, 18.133], [0.42, 9.656, 23.52], [3.923, 5.783, 22.05], [7.466, 6.66, 18.094], [2.295, 0.564, 17.865], [7.428, 1.968, 23.591], [3.925, 0.536, 22.062], [0.426, 4.411, 23.517], [1.947, 4.658, 16.112], [5.678, 9.623, 21.571], [2.175, 6.903, 21.752], [5.679, 3.118, 23.156], [2.177, 1.65, 21.768], [7.384, 10.46, 19.808], [5.674, 6.897, 21.76], [0.45, 0.372, 19.922], [2.172, 9.626, 21.566], [9.177, 4.375, 21.566], [2.177, 3.122, 23.152], [5.678, 1.647, 21.775], [3.955, 2.146, 17.306], [0.336, 3.741, 15.444], [9.175, 1.651, 21.77], [7.426, 0.533, 22.063], [0.486, 5.619, 19.888], [9.628, 2.992, 17.346], [6.556, 8.332, 14.531], [2.173, 8.366, 23.145], [0.427, 3.024, 19.624], [5.776, 4.024, 19.354], [0.424, 5.785, 22.044], [7.429, 4.409, 23.524], [9.168, 9.626, 21.57], [9.215, 9.757, 19.343], [9.113, 4.05, 19.439], [0.425, 7.215, 23.572], [5.744, 2.939, 17.472], [6.636, 7.142, 15.198], [9.587, 9.482, 14.996], [1.289, 9.885, 15.834], [9.642, 3.466, 16.051], [8.456, 3.632, 15.359], [0.395, 9.195, 15.086], [6.078, 8.044, 18.513], [3.722, 7.902, 16.504], [0.618, 6.503, 16.175], [4.199, 6.889, 18.275], [9.172, 5.442, 17.967], [5.72, 4.31, 15.916], [5.611, 6.206, 14.991], [4.115, 7.417, 14.294], [7.95, 9.741, 14.084], [0.92, 8.075, 14.388], [7.404, 5.546, 19.891], [1.272, 6.961, 15.042], [6.156, 3.172, 14.389]]}, "structure_after_r2SCAN": {"cell_angstrom": [10.5, 10.5, 29.0], "elements": "O O Si O Si O O O O O Si Si O O O O O O O Si O O Si O O O O O Si O O O O Si O Si O Si O O Si O O O Si O O O Si O Si Si Si Si Si O O O O O O O O O Si Si Si Si O Si O Si O O O Hf O O O O O O O Hf Hf O O O O O Hf Hf O O O O O O Hf Hf O O Hf O Hf O O Hf Hf O Hf Hf O O Hf O Hf O O Hf O O O O O O Hf O Hf O O Hf O O O Hf O Hf Hf O O Hf Hf O O B O O B O B O O O Sc O Sc O Sc Sc O O B O", "tags": "11101100100001111100010011001010101110101001101101000000001100000111111121221212111222211121221111211111122112211222122221212222112211121122211211111111111111111111", "positions_angstrom": [[1.977, 3.462, 12.182], [10.25, 4.684, 9.714], [2.349, 0.415, 9.632], [2.556, 7.418, 8.879], [1.605, 1.918, 12.02], [8.242, 1.618, 13.61], [2.048, 0.667, 8.052], [3.734, 3.728, 6.118], [1.607, 9.537, 10.027], [0.396, 8.59, 7.834], [4.088, 7.032, 8.528], [5.14, 9.681, 6.999], [4.251, 5.845, 7.441], [2.719, 1.051, 12.764], [5.188, 0.354, 12.549], [8.052, 4.03, 12.633], [0.136, 7.364, 10.023], [0.922, 5.741, 11.833], [7.866, 5.01, 7.729], [4.957, 4.532, 6.803], [5.914, 10.472, 8.201], [8.272, 10.48, 9.36], [1.022, 4.642, 8.692], [4.654, 8.32, 7.739], [6.353, 1.428, 10.504], [6.145, 9.339, 10.423], [7.579, 8.41, 8.03], [7.849, 2.363, 8.469], [7.692, 3.146, 13.931], [9.134, 9.117, 5.957], [0.21, 1.521, 12.716], [1.551, 3.405, 7.78], [7.184, 4.248, 10.112], [1.189, 8.236, 9.182], [8.773, 10.094, 12.289], [10.237, 5.988, 10.74], [4.414, 7.731, 12.272], [7.139, 3.821, 8.549], [3.684, 5.33, 11.82], [9.204, 5.132, 5.586], [2.219, 4.85, 11.4], [6.347, 9.361, 5.924], [3.873, 10.435, 6.326], [2.252, 4.818, 9.758], [5.339, 0.21, 10.904], [7.524, 7.031, 5.843], [6.24, 5.844, 11.944], [1.608, 1.602, 10.435], [2.306, 0.413, 6.468], [3.901, 0.34, 10.142], [7.704, 5.474, 6.181], [7.001, 9.549, 9.024], [0.225, 5.644, 5.974], [2.143, 3.384, 6.238], [7.676, 8.526, 6.404], [5.615, 3.677, 8.02], [6.231, 4.824, 5.774], [2.024, 1.841, 5.735], [4.916, 6.658, 9.842], [8.894, 1.94, 10.949], [0.423, 7.21, 5.518], [0.58, 5.734, 7.568], [1.295, 9.807, 5.802], [1.266, 4.502, 5.409], [0.193, 8.676, 6.243], [4.822, 6.441, 11.447], [7.537, 5.032, 11.476], [7.844, 1.467, 9.823], [8.746, 6.101, 11.302], [9.202, 1.132, 12.315], [3.944, 1.212, 15.11], [3.945, 0.506, 13.614], [9.221, 7.047, 21.568], [2.357, 6.266, 14.48], [7.472, 9.8, 23.341], [5.724, 8.511, 22.962], [3.992, 0.556, 19.844], [2.226, 4.527, 21.378], [0.977, 8.62, 18.649], [3.975, 2.117, 23.4], [7.522, 3.154, 19.385], [3.801, 3.961, 15.802], [5.749, 5.575, 17.656], [9.228, 3.268, 22.966], [0.473, 0.683, 21.867], [5.729, 4.519, 21.381], [0.477, 2.117, 23.395], [3.65, 9.509, 14.181], [9.018, 8.055, 18.376], [4.831, 0.249, 17.368], [9.222, 8.512, 22.96], [0.284, 6.889, 18.012], [3.969, 9.801, 23.336], [7.473, 7.359, 23.388], [3.94, 3.179, 19.06], [2.002, 3.198, 17.388], [3.962, 5.673, 19.716], [3.805, 8.604, 19.18], [7.473, 5.928, 21.862], [3.24, 9.918, 16.153], [7.566, 6.819, 15.9], [2.243, 5.78, 17.719], [5.543, 9.923, 19.107], [9.565, 0.473, 17.628], [2.326, 9.907, 19.366], [3.97, 7.361, 23.388], [3.973, 4.556, 23.333], [2.279, 4.376, 19.267], [0.52, 1.76, 17.986], [0.469, 9.802, 23.332], [3.972, 5.93, 21.862], [7.495, 6.779, 17.892], [2.328, 0.68, 17.705], [7.477, 2.115, 23.402], [3.974, 0.683, 21.874], [0.475, 4.558, 23.329], [1.961, 4.752, 15.93], [5.727, 9.77, 21.383], [2.224, 7.049, 21.564], [5.728, 3.265, 22.968], [2.226, 1.797, 21.579], [7.434, 10.563, 19.613], [5.723, 7.043, 21.571], [0.498, 0.508, 19.746], [2.221, 9.773, 21.378], [9.226, 4.522, 21.378], [2.226, 3.269, 22.964], [5.726, 1.794, 21.586], [3.992, 2.264, 17.149], [0.319, 3.838, 15.304], [9.224, 1.798, 21.582], [7.475, 0.68, 21.875], [0.526, 5.765, 19.695], [9.65, 3.126, 17.243], [6.516, 8.418, 14.434], [2.222, 8.513, 22.957], [0.476, 3.156, 19.48], [5.811, 4.155, 19.186], [0.472, 5.932, 21.856], [7.478, 4.556, 23.336], [9.217, 9.772, 21.381], [9.273, 9.866, 19.154], [9.158, 4.191, 19.258], [0.474, 7.362, 23.384], [5.776, 3.049, 17.318], [6.589, 7.197, 15.037], [9.559, 9.471, 14.954], [1.275, 10.024, 15.684], [9.638, 3.581, 15.94], [8.426, 3.711, 15.287], [0.395, 9.284, 14.967], [6.102, 8.168, 18.278], [3.673, 8.01, 16.352], [0.614, 6.608, 15.982], [4.234, 7.014, 18.092], [9.213, 5.573, 17.776], [5.752, 4.423, 15.761], [5.539, 6.297, 14.832], [4.065, 7.528, 14.169], [7.946, 9.791, 14.021], [0.961, 8.205, 14.232], [7.442, 5.696, 19.697], [1.272, 7.061, 14.856], [6.15, 3.197, 14.278]]}, "run_times": ["melt and quench of 2 cells with the learned potential PET-MAD, 64 runs (164 atoms): 2,344 to 6,112 s each on 4 vCPUs (AMD EPYC, Intel Xeon).", "r²SCAN relaxation, 128 runs (164 atoms): 100 to 1,274 s each on 16 vCPUs (AMD EPYC, Intel Xeon).", "HSE06 single point, 4 runs (164 atoms): 484 to 896 s each on 16 vCPUs (AMD EPYC, Intel Xeon)."]}